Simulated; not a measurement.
{"reaction": "TiCp2(NEtMe)2 → TiCp2(NEtMe) + NEtMe", "what": "Loss of NEtMe from bis(cyclopentadienyl)bis(ethylmethylamido)titanium as a radical, in the gas", "ligands": {"Cp": "cyclopentadienyl", "NEtMe": "ethylmethylamido"}, "about": "Each species is calculated as one uncharged molecule in vacuum, in its lowest form found, whatever its form in a real solid, liquid or vapour. Molecules are chosen to fill series, and some have never been made.", "series": ["Loss of NEtMe from MCp2(NEtMe)2 as a radical, in the gas", "Loss of X from TiCp2X2 as a radical, in the gas", "Loss of NEtMe from Ti(NEtMe)ₙCp₄₋ₙ as a radical, in the gas"], "method": {"program": "The DFT code, in Gaussian basis sets, with all electrons and scalar relativity (X2C).", "structures": "Shapes, conformers and spins were searched with the learned potential OrbMol-v2. The lowest few of each spin were then relaxed in PBE0-D3(BJ), which also gave the harmonic vibrations. That used x2c-TZVPPall on C and H, and the energies' basis on other atoms.", "energies": "Single points on those structures, each with a search for lower electronic states, in x2c-TZVPPall (quadruple zeta from K on) with added diffuse functions, and with no counterpoise correction. Open shells are unrestricted, and so is a singlet where that lowers it. Each species has the spin that is lowest in ωB97M-V, which is the main method. ωB97M(2) is a double hybrid. Its second-order term can fail badly for a partly filled d shell, above all in the first row.", "thermal_terms": "An ideal gas at 1 bar, of rigid rotors with PBE0-D3(BJ)'s unscaled harmonic vibrations. The entropy of modes under about 100 cm⁻¹ is damped by Grimme's formula. Only one conformer counts, so entropies and free energies of floppy molecules are rough. All the methods share these terms, and the spin–orbit shift.", "charges_and_bond_orders": "Intrinsic charges and spin populations come from the DFT code's own form of intrinsic atomic orbitals, and bond orders are Wiberg–Mayer indices in similar orbitals.", "spin_orbit_coupling": "Only degenerate radicals' first-order lowering is counted, from their PBE0 orbitals, or for a free atom from the DFT code's built-in PBE atom."}, "check_against_measurements": "This reaction counts as unchecked, as the check had too few cases like it. On 30 measured transition metals' bond enthalpies (nearly all to F, Cl or methyl, and none of them to Zr or Hf), ωB97M-V is off by a mean of 18 kJ/mol (4.8%), and passes the marks that were set beforehand.", "check_of_the_search": "Of 139 random reactions that were searched again, with 2.5 times the effort and other random starts, 0 of 263 species and 2 of 32 saddles came out over 4 kJ/mol lower. The largest fall in a barrier was 41 kJ/mol (13%). The reaction enthalpies moved by a mean of 0.1 kJ/mol (0.04%). That leaves out 1 whose repeat hadn't ended.", "products_less_reactants": {"enthalpy_at_298_K_kJ_per_mol": {"ωB97M-V": 164.2, "PBE0-D3(BJ)": 166.1, "r²SCAN-D4": 182.3, "ωB97M(2)": 205.8}, "agreement": "The 4 values agree on its sign. They span 42 kJ/mol, or 25% of ωB97M-V's.", "its_parts_kJ_per_mol": {"ωB97M-V electronic energy": 177.0, "spin–orbit shift": 0.0, "PBE0-D3(BJ) zero-point energy": -15.7, "heating to 298 K": 2.9}, "PBE0-D3(BJ)_entropy_at_298_K_J_per_mol_K": 230, "ωB97M-V_Gibbs_energy_at_1_bar_kJ_per_mol": {"298 K": 96, "500 K": 50, "700 K": 6}, "D3(BJ)_dispersion's_part_of_PBE0's_value_kJ_per_mol": 41.6}, "the_broken_bond_in_PBE0-D3(BJ)": {"ligand": "NEtMe", "distances_Å": {"Ti–N": 1.971}, "bond_order": 0.93, "relaxed_force_constant_N_per_m": 209, "ligand's_intrinsic_charge_e": -0.3, "ligand's_Bader_charge_e": -0.51, "electronic_energy_to_part_the_unrelaxed_fragments_kJ_per_mol": 255, "their_relaxation_afterwards_kJ_per_mol": {"the rest": -65, "the ligand": -11}}, "ceilings_on_the_rate": {"method": "A rough ceiling, as no path was searched: the equilibrium constant, times the rate at which the two products would rejoin if every collision of hard spheres 5 Å across did so, and at most kT/h. A barrier to rejoining, a change of spin or the need to line up makes the real rate lower, perhaps by powers of ten. It's the forward rate alone, in the high-pressure limit, so a small molecule at a reactor's pressure can be far slower, and a surface far faster. The rates aren't checked against measurements, and an error of 10 kJ/mol changes one 8-fold at 300 °C. The methods share their entropies, whose error can be tenfold too, and isn't in the spread.", "200 °C": {"log10_of_the_rate_per_s": {"ωB97M-V": 3.6, "PBE0-D3(BJ)": 3.3, "r²SCAN-D4": 1.6, "ωB97M(2)": -1.0}, "spread_across_methods_in_powers_of_ten": 4.6, "in_ωB97M-V": {"set_by": "the products' parting", "ΔH_kJ_per_mol": 163, "log10_of_the_prefactor_of_exp(−ΔH/RT)_per_s": 21.5}}, "300 °C": {"log10_of_the_rate_per_s": {"ωB97M-V": 6.6, "PBE0-D3(BJ)": 6.4, "r²SCAN-D4": 5.0, "ωB97M(2)": 2.8}, "spread_across_methods_in_powers_of_ten": 3.8, "in_ωB97M-V": {"set_by": "the products' parting", "ΔH_kJ_per_mol": 162, "log10_of_the_prefactor_of_exp(−ΔH/RT)_per_s": 21.4}}, "400 °C": {"log10_of_the_rate_per_s": {"ωB97M-V": 8.8, "PBE0-D3(BJ)": 8.6, "r²SCAN-D4": 7.3, "ωB97M(2)": 5.5}, "spread_across_methods_in_powers_of_ten": 3.2, "in_ωB97M-V": {"set_by": "the products' parting", "ΔH_kJ_per_mol": 161, "log10_of_the_prefactor_of_exp(−ΔH/RT)_per_s": 21.2}}}, "species": [{"species": "TiCp2(NEtMe)2", "name": "bis(cyclopentadienyl)bis(ethylmethylamido)titanium", "formula": "C16H26N2Ti", "spin": "singlet", "starts_relaxed": {"by the learned potential": 52, "by DFT, until clearly higher": 1}, "in_PBE0-D3(BJ)": {"bonds_to_the_centre": [{"ligand": "Cp", "count": 2, "binds": "by 5 of its 5 possible donor atoms", "distances_Å": {"Ti–C": [2.42, 2.425, 2.439, 2.464, 2.486]}, "sum_of_those_bonds'_orders": 1.12, "ligand's_intrinsic_charge_e": -0.33}, {"ligand": "NEtMe", "count": 2, "distances_Å": {"Ti–N": 1.97}, "bond_order": 0.93, "relaxed_force_constant_N_per_m": 210, "ligand's_intrinsic_charge_e": -0.3}], "angles_degrees": {"Cp–Ti–Cp": [125], "Cp–Ti–N": [107, 111], "N–Ti–N": [92]}, "centre's_charge_e": {"intrinsic": 1.27, "Bader": 1.95}, "dipole_moment_D": 0.24, "highest_filled_level_eV": -5.12, "orbital_gap_eV": 4.04, "zero_point_energy_kJ_per_mol": 1030.2, "entropy_at_298_K_J_per_mol_K": 594, "strongest_harmonic_infrared_bands_[cm⁻¹,km/mol]": [[823, 234], [1018, 198], [2959, 197], [2989, 190], [3006, 114]], "atoms_Å": "Ti 0.000 0.000 0.000; C 1.627 -1.640 -0.739; C 2.314 -0.704 0.064; C 1.870 -0.866 1.391; C 0.865 -1.836 1.397; C 0.724 -2.328 0.075; H 1.753 -1.768 -1.800; H 3.066 -0.011 -0.279; H 2.210 -0.308 2.248; H 0.325 -2.169 2.268; H 0.024 -3.079 -0.252; C 1.184 1.930 1.027; C 0.657 2.366 -0.192; C -0.757 2.314 -0.100; C -1.088 1.824 1.166; C 0.112 1.548 1.856; H 2.232 1.857 1.267; H 1.235 2.713 -1.032; H -1.454 2.578 -0.878; H -2.082 1.648 1.541; H 0.187 1.144 2.853; C 1.504 0.987 -3.425; C 0.070 1.117 -2.924; N -0.309 0.126 -1.941; C -0.735 -1.081 -2.614; H 1.719 1.731 -4.195; H 2.211 1.129 -2.604; H 1.686 0.001 -3.855; H -0.076 2.123 -2.530; H -0.608 1.036 -3.786; H -1.530 -0.850 -3.337; H 0.070 -1.575 -3.180; H -1.133 -1.800 -1.902; C -2.493 -1.330 2.642; C -2.193 -1.857 1.243; N -1.754 -0.845 0.308; C -2.906 -0.189 -0.269; H -1.592 -0.909 3.094; H -2.862 -2.128 3.290; H -3.251 -0.545 2.616; H -1.455 -2.655 1.318; H -3.103 -2.331 0.848; H -3.585 -0.934 -0.707; H -3.498 0.383 0.463; H -2.605 0.492 -1.062"}}, {"species": "TiCp2(NEtMe)", "name": "bis(cyclopentadienyl)(ethylmethylamido)titanium", "formula": "C13H18NTi", "spin": "doublet", "⟨S²⟩_in_ωB97M-V": 0.755, "starts_relaxed": {"by the learned potential": 32, "by DFT, until clearly higher": 2}, "in_PBE0-D3(BJ)": {"bonds_to_the_centre": [{"ligand": "Cp", "count": 2, "binds": "by 5 of its 5 possible donor atoms", "distances_Å": {"Ti–C": [2.364, 2.371, 2.391, 2.393, 2.395]}, "sum_of_those_bonds'_orders": 1.15, "ligand's_intrinsic_charge_e": -0.39}, {"ligand": "NEtMe", "count": 1, "distances_Å": {"Ti–N": 1.982}, "bond_order": 0.91, "relaxed_force_constant_N_per_m": 227, "ligand's_intrinsic_charge_e": -0.35}], "angles_degrees": {"Cp–Ti–Cp": [133], "Cp–Ti–N": [113, 114]}, "centre's_charge_e": {"intrinsic": 1.14, "Bader": 1.66}, "centre's_intrinsic_spin_population": 1.06, "dipole_moment_D": 0.35, "highest_filled_level_eV": -5.01, "orbital_gap_eV": 4.14, "zero_point_energy_kJ_per_mol": 736.8, "entropy_at_298_K_J_per_mol_K": 510, "strongest_harmonic_infrared_bands_[cm⁻¹,km/mol]": [[809, 159], [813, 89], [1025, 95], [2964, 89], [2978, 132]], "atoms_Å": "Ti 0.000 0.000 0.000; C 1.606 1.676 0.589; C 2.126 0.972 -0.514; C 2.361 -0.357 -0.107; C 1.964 -0.475 1.239; C 1.480 0.780 1.670; H 1.318 2.715 0.599; H 2.319 1.378 -1.495; H 2.766 -1.139 -0.729; H 1.987 -1.372 1.836; H 1.112 1.015 2.656; C -1.166 0.873 -1.864; C -0.856 1.981 -1.051; C -1.532 1.836 0.174; C -2.294 0.652 0.111; C -2.072 0.060 -1.148; H -0.804 0.693 -2.865; H -0.183 2.782 -1.313; H -1.480 2.511 1.015; H -2.928 0.273 0.897; H -2.494 -0.866 -1.500; C 0.627 -3.514 -1.482; C 0.593 -3.013 -0.043; N -0.365 -1.941 0.171; C -1.667 -2.542 0.368; H 0.940 -2.711 -2.152; H -0.355 -3.860 -1.811; H 1.326 -4.347 -1.589; H 0.355 -3.857 0.623; H 1.597 -2.692 0.229; H -2.424 -1.808 0.627; H -1.631 -3.268 1.192; H -2.026 -3.090 -0.517"}}, {"species": "NEtMe", "name": "ethylmethylaminyl radical", "formula": "C3H8N", "smiles": "CC[N]C", "spin": "doublet", "⟨S²⟩_in_ωB97M-V": 0.754}], "run_times": ["search over shapes, conformers and spins, with the learned potential OrbMol-v2, 3 runs (12 to 45 atoms): 22 to 751 s each on 4 vCPUs (AMD EPYC, Intel Xeon).", "PBE0-D3(BJ) relaxations and vibrations, in the DFT code, 2 runs (33 to 45 atoms): 1,005 to 1,007 s each on 16 vCPUs (AMD EPYC).", "single points in four functionals, with PBE0's charges and bond orders, in the DFT code, 2 runs (33 to 45 atoms): 510 to 539 s each on 16 vCPUs (AMD EPYC).", "PBE0-D3(BJ) relaxations and vibrations, in the DFT code (12 atoms): 32 s on 4 vCPUs (AMD EPYC).", "single points in four functionals, with PBE0's charges and bond orders, in the DFT code (12 atoms): 47 s on 4 vCPUs (AMD EPYC).", "PBE0-D3(BJ) single points of the two unrelaxed fragments, in the DFT code (33 atoms): 34 s on 16 vCPUs (AMD EPYC)."]}